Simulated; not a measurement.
{"defect": "a vacancy of O", "place": "7.1 Å from the electrode's outer plane at interface 1, in the orthorhombic Hf₀.₅Zr₀.₅O₂", "stack": "orthorhombic Hf₀.₅Zr₀.₅O₂ between TiN(111) electrodes with 5.6 more O per nm²", "series": ["A vacancy of O (3-fold in the interior), in a stack of orthorhombic Hf₀.₅Zr₀.₅O₂ between TiN(111) electrodes with 5.6 more O per nm², by its depth"], "model": "The clean cell has 374 atoms and an area of 160 Å², with sides of 15.2 and 10.5 Å. It repeats the electrode and the oxide with no vacuum, so it's a shorted capacitor with two interfaces, whose outer planes of metal are 18.1 Å apart. The electrode is 7 atomic planes of rock-salt TiN(111), ending in Ti. It's strained by +1.6% and +1.3% in the plane, to fit the oxide, which has r²SCAN's lattice. The oxide has 9 O atoms beyond its formula for each interface. Its interior is polarised across the layers, from interface 2 towards interface 1, and its planes of Hf and Zr alternate. From interface 1 to 2, its planes of 12 cations have 20, 24, 25, 24, 24, 24 and 21 O atoms before, between and after them. The oxide's first layer at interface 1 is polarised the other way, which makes a head-to-head wall about 5 Å in, with an extra O atom. The learned potential PET-MAD annealed its faces from 2200 K, with springs that kept the electrode whole and the layers from mixing. r²SCAN took the lowest of 3 such stacks, tried 14 local disturbances on it (none of the last round lowered it by over 0.06 eV), and relaxed its atoms and period. It is one model, and a real interface has many structures. The Zr atoms at the head-to-head wall can trap electrons, which then count in the charge state of a defect beside them.", "method": "Plane-wave PAW DFT, with waves that fade out about a cutoff of 510 eV and end at 561, a shifted 2×2×1 k-mesh and 0.2 eV of Gaussian smearing, extrapolated to none. The meta-GGA r²SCAN and the screened hybrid HSE06 each relaxed all the atoms, and the meta-GGA LAK is a single point on r²SCAN's structures. Each functional's last run had a search for lower electronic states, and a free spin unless a note says otherwise. A hybrid gives the oxide the widest gap of these, and is the least suited to the metal. The learned potential PET-MAD relaxed 9 starts at this site. r²SCAN relaxed 3 of the resulting forms and the unrelaxed site, and then the lowest with its ions moved as for a higher and a lower charge. HSE06 began from r²SCAN's lowest, from any near rival of another charge, from the unrelaxed site, and with those moves if a level lay near the Fermi level. Before r²SCAN's lowest form was chosen, another learned potential relaxed 64 distortions of the best so far, which gave no new form to try. The lattice is the clean stack's. Every formation energy includes r²SCAN's step to a 4×4×1 mesh, which is −0.00 eV. The oxide's band edges are its bulk's in the same functional, lined up by the potential at its inner atoms. The cell is neutral, so any charge on the defect comes from the electrodes, whose Fermi level sets it. Every value is for this cell's 6.3 × 10¹³ defects per cm², with no correction to a lone defect. Inside the oxide that density favours smaller charges, lowers a positive defect's levels and raises a negative one's. No value has vibrations or temperature.", "known_errors": "Against 10 measured barriers for electrons, in stacks with stoichiometric interfaces, HSE06 was 1.34 eV off on average (42% of their size), mostly too low. That failed our check, as it did no better between like cases than predicting no change. Against 8 measured barriers for electrons, in stacks with oxidised interfaces, HSE06 was 0.80 eV off on average (25% of their size), mostly too low. That failed our check, as it did no better between like cases than predicting no change. A defect's shift of the barrier had the measured sign in 9 of 9 cases in HSE06, as a median over sites, though 7 of those medians were under 0.1 eV. No formation energy or size of a shift was checked. Where this model's barriers differ from a real gate's, a defect inside the oxide can take another charge there, and its energy differs by about its charge times that. In r²SCAN, doubling the cell's area (at one k-point) lowered the formation energies of charged defects inside the oxide by 0.07 to 0.21 eV in HfO₂ (four cases, averaging 3.5% of their mean size) and by 0.4 to 0.5 eV in SiO₂ (three, 23%). It moved two in amorphous Al₂O₃ by −0.1 and +0.7 eV, the second of which had rebuilt the small cell's glass, and two at an interface by up to 0.06 eV. A harder search, from other random starts, agreed within 0.02 eV in 22 of 23 sampled cases, and lowered one O vacancy in a glass by 1.4 eV (23%). Both used only PET-MAD. Further starts from another learned potential lowered 5 of 50 cases by over 0.1 eV, by a median of 0.4 eV (19%) and up to 4.8, and the method says whether this case had those. No search annealed, so a lower form can still be missed, above all in a glass.", "notes": ["In LAK and r²SCAN the oxide's inner atoms hold a little charge at the Fermi level, in the tails of the electrode's states or in states of their own.", "In HSE06 charge −1 is only 0.09 eV higher.", "In r²SCAN charge −1 is only 0.02 eV higher.", "The clean oxide has filled states of its own in its gap, 1.1 eV under the Fermi level in r²SCAN.", "With a free spin HSE06 makes a false magnet of this electrode (0.19 μB on its average atom), which its values here include."], "conventions": "A formation energy exchanges atoms with O₂ molecules. Edges and peaks count from the Fermi level, and the near atoms' places from the defect, with z rising through the oxide from interface 1 to 2. The barrier runs from the Fermi level to the oxide's conduction edge, and HSE06's is for its own relaxed stack. The bands' shift fades towards a far electrode because the two are shorted. A peak is one in the density of Kohn–Sham states on the oxide's atoms near the defect, between −5 and +2.8 eV, and isn't a charge transition level. An orbital of both spins that lay wholly on those atoms would count as two states. The defect's charge state counts from the clean site, and is inferred from the count of electrons, the spin and the electrode's gain of Bader electrons, where those agree. Other charge states are given if they were found within 0.7 eV in r²SCAN, or 0.35 in HSE06. The electrode's gain is a tenth to four fifths of the charge, since the oxide's polarisation offsets part of it, and its outer layer can take part. The energy of moving this site's O atom elsewhere is the vacancy's formation energy plus that of the O in its new place, in a separate cell with r²SCAN's structure, so the two don't interact. A negative scavenging energy means that the electrode's interior would take it. An O that is added at the interface often takes another's site and pushes that one along it or into the oxide, so its energy depends on this model's structure.", "the_site_in_the_clean_stack_in_r²SCAN": [{"atom": "O224", "bonds_angstrom": ["Hf 2.04", "Zr 2.05", "Hf 2.09"], "bader_charge": -1.32}], "formation_energy_eV": {"HSE06": 6.1, "LAK": 6.18, "r²SCAN": 6.33}, "inferred_charge_state": {"HSE06": "0", "LAK": "−1", "r²SCAN": "0"}, "other_charge_states_found_eV_higher": {"HSE06": {"−2": 0.11, "−1": 0.09}, "r²SCAN": {"−1": 0.02}}, "scavenging_energies_eV": {"between the electrode's inner atoms": {"HSE06": 7.18, "LAK": 7.65, "r²SCAN": 7.46}, "in a vacancy of N that the electrode already has": {"HSE06": 1.65, "LAK": 1.34, "r²SCAN": 1.4}}, "electron_barrier_of_the_clean_interface_eV": {"HSE06": 0.48, "LAK": 0.12, "r²SCAN": 0.15}, "agreement_of_the_functionals": {"formation_energy": "the same sign in all, with a spread of 0.23 eV, or 4% of its mean size"}, "relaxed_structure": {"HSE06": {"bonds_angstrom": {"Hf236": {"O238": 2.13, "O260": 2.14, "O223": 2.22, "O202": 2.23, "O241": 2.24, "O188": 2.26, "O206": 2.26}, "Zr200": {"O212": 2.11, "O174": 2.12, "O188": 2.19, "O209": 2.23, "O187": 2.28, "O151": 2.3, "O223": 2.5}, "Hf233": {"O209": 2.06, "O259": 2.07, "O221": 2.08, "O247": 2.11, "O246": 2.21, "O211": 2.25}}, "distances_across_the_vacancy_angstrom": {"Hf236–Zr200": {"now": 3.21, "clean": 3.27}, "Zr200–Hf233": {"now": 3.4, "clean": 3.45}, "Hf236–Hf233": {"now": 3.81, "clean": 3.9}}, "largest_move_of_a_host_atom_angstrom": {"within 5 Å": 0.11, "beyond": 0.03}, "near_atoms_angstrom": {"Hf236": [1.68, -0.97, 0.42], "Zr200": [-0.75, -0.85, -1.67], "Hf233": [-1.09, 1.65, 0.6], "O209": [-2.22, 0.51, -0.69], "O259": [-0.01, 1.12, 2.28], "O188": [1.43, -1.05, -1.82], "O223": [0.42, -2.63, -0.36], "O221": [0.41, 2.65, -0.44], "O260": [0.59, -1.51, 2.19], "O202": [2.69, 0.67, -0.7], "O187": [0.23, 0.75, -2.95], "O246": [-2.4, 0.4, 1.87], "O212": [-2.13, -2.11, -0.7], "O238": [2.65, 0.36, 1.77], "Zr272": [-0.99, -0.66, 3.11], "Zr197": [1.63, 2.12, -2.05], "Hf232": [-3.35, -0.99, 0.61], "O174": [-2.0, -0.04, -3.19], "O211": [-2.17, 3.15, -0.68], "O206": [3.17, -2.21, -0.73], "O151": [0.06, -2.14, -3.4], "O241": [2.95, -2.26, 1.73], "O247": [-2.09, 3.02, 1.86]}}, "r²SCAN": {"bonds_angstrom": {"Hf236": {"O238": 2.13, "O260": 2.14, "O223": 2.22, "O202": 2.23, "O241": 2.25, "O188": 2.25, "O206": 2.27}, "Zr200": {"O212": 2.11, "O174": 2.14, "O188": 2.2, "O209": 2.23, "O187": 2.28, "O151": 2.31, "O223": 2.52}, "Hf233": {"O259": 2.06, "O209": 2.06, "O221": 2.07, "O247": 2.11, "O246": 2.23, "O211": 2.25}}, "distances_across_the_vacancy_angstrom": {"Hf236–Zr200": {"now": 3.21, "clean": 3.28}, "Zr200–Hf233": {"now": 3.39, "clean": 3.44}, "Hf236–Hf233": {"now": 3.8, "clean": 3.9}}, "largest_move_of_a_host_atom_angstrom": {"within 5 Å": 0.11, "beyond": 0.04}}, "r²SCAN's other form, which is the lowest in LAK": {"bonds_angstrom": {"Hf236": {"O238": 2.13, "O260": 2.14, "O223": 2.2, "O202": 2.23, "O188": 2.25, "O241": 2.25, "O206": 2.29}, "Zr200": {"O174": 2.15, "O188": 2.15, "O212": 2.19, "O209": 2.25, "O187": 2.34, "O151": 2.39, "O223": 2.61}, "Hf233": {"O221": 2.07, "O259": 2.07, "O209": 2.07, "O247": 2.16, "O246": 2.24, "O211": 2.26}}, "distances_across_the_vacancy_angstrom": {"Hf236–Zr200": {"now": 3.19, "clean": 3.28}, "Zr200–Hf233": {"now": 3.26, "clean": 3.44}, "Hf236–Hf233": {"now": 3.73, "clean": 3.9}}, "largest_move_of_a_host_atom_angstrom": {"within 5 Å": 0.21, "beyond": 0.15}}}, "other_minima_without_the_electronic_search": {"HSE06": [{"eV_higher": 0.09, "spin_in_the_oxide_muB": 0.9}], "r²SCAN": [{"eV_higher": 0.85, "spin_in_the_oxide_muB": 0.8}]}, "electrons": {"HSE06": {"oxide_edges_nearest_the_defect_in_the_clean_stack_eV": {"valence": -4.89, "conduction": 0.68}, "those_edges_as_the_layer_of_defects_shifts_them_eV": {"valence": -4.89, "conduction": 0.67}, "peaks_that_it_adds_in_that_gap": [{"eV": -1.59, "state": "filled", "states_on_the_near_atoms": 1.8, "mostly_on": ["Zr200", "Hf236", "Hf233"]}, {"eV": 0.6, "state": "empty", "states_on_the_near_atoms": 0.5, "mostly_on": ["Hf236", "Zr200", "Hf233"]}], "bader_electrons_gained_by_the_electrode": -0.01, "bader_charges": {"Hf236": 2.46, "Zr200": 2.03, "Hf233": 2.58}, "their_changes_from_the_clean_stack": {"Hf236": -0.32, "Zr200": -0.69, "Hf233": -0.2}, "spin_on_the_near_atoms_muB": 0.0, "shift_of_the_oxide's_bands_eV_by_distance_from_that_interface": {"3 Å": 0.01, "6 Å": -0.01, "10 Å": -0.01, "12 Å": -0.01, "15 Å": -0.01}}, "LAK": {"oxide_edges_nearest_the_defect_in_the_clean_stack_eV": {"valence": -4.23, "conduction": 0.34}, "those_edges_as_the_layer_of_defects_shifts_them_eV": {"valence": -4.13, "conduction": 0.44}, "peaks_that_it_adds_in_that_gap": [{"eV": -1.46, "state": "filled", "states_on_the_near_atoms": 1.6, "mostly_on": ["Zr200", "Hf236", "Hf233"]}, {"eV": -0.47, "state": "filled", "states_on_the_near_atoms": 0.8, "mostly_on": ["Zr200"]}], "bader_electrons_gained_by_the_electrode": -0.39, "bader_charges": {"Hf236": 2.43, "Zr200": 1.72, "Hf233": 2.46}, "their_changes_from_the_clean_stack": {"Hf236": -0.35, "Zr200": -0.98, "Hf233": -0.32}, "spin_on_the_near_atoms_muB": 0.82, "shift_of_the_oxide's_bands_eV_by_distance_from_that_interface": {"3 Å": 0.09, "6 Å": 0.1, "10 Å": 0.11, "12 Å": 0.08, "15 Å": 0.04}}, "r²SCAN": {"oxide_edges_nearest_the_defect_in_the_clean_stack_eV": {"valence": -4.09, "conduction": 0.36}, "those_edges_as_the_layer_of_defects_shifts_them_eV": {"valence": -4.08, "conduction": 0.37}, "peaks_that_it_adds_in_that_gap": [{"eV": -1.25, "state": "filled", "states_on_the_near_atoms": 1.8, "mostly_on": ["Zr200", "Hf236", "Hf233"]}, {"eV": 0.26, "state": "empty", "states_on_the_near_atoms": 0.5, "mostly_on": ["Zr200", "Hf236"]}], "bader_electrons_gained_by_the_electrode": -0.01, "bader_charges": {"Hf236": 2.39, "Zr200": 2.01, "Hf233": 2.52}, "their_changes_from_the_clean_stack": {"Hf236": -0.33, "Zr200": -0.66, "Hf233": -0.21}, "spin_on_the_near_atoms_muB": 0.0, "shift_of_the_oxide's_bands_eV_by_distance_from_that_interface": {"3 Å": 0.01, "6 Å": 0.01, "10 Å": 0.01, "12 Å": 0.01, "15 Å": 0.0}}}, "run_times": ["search of the defect's forms with the learned potential PET-MAD, 5 runs (373 to 375 atoms): 249 to 1,255 s each on 16 vCPUs (AMD EPYC, Intel Xeon).", "relaxation with r²SCAN, 17 runs (373 to 375 atoms): 123 to 2,191 s each on 32 vCPUs (AMD EPYC).", "single point with r²SCAN, 13 runs (373 to 375 atoms): 703 to 1,711 s each on 32 vCPUs (AMD EPYC).", "relaxations with a learned potential, and not DFT, 5 runs (373 to 375 atoms): 10 to 15 s each on one shared H100.", "single point with HSE06, 5 runs (373 to 375 atoms): 134 to 2,319 s each on one H200.", "relaxation with HSE06, 3 runs (373 to 374 atoms): 258 to 435 s each on one H200.", "relaxation with HSE06, 3 runs (373 atoms): 223 to 257 s each on one H100.", "single point with HSE06, 5 runs (373 to 375 atoms): 145 to 655 s each on one H100.", "single point with LAK, 7 runs (373 to 375 atoms): 1,137 to 2,050 s each on 32 vCPUs (AMD EPYC).", "survey of an interstitial's places with the learned potential PET-MAD, 2 runs (375 atoms): 281 to 320 s each on 16 vCPUs (AMD EPYC, Intel Xeon).", "single point with PBEsol, 5 runs (373 to 375 atoms): 508 to 1,277 s each on 32 vCPUs (AMD EPYC)."]}